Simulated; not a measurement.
{"series": "added Cl, on bare Ta(110)", "what_changes": "the coverage", "about": "These values are gathered from the members' own records, and the series may have further members that aren't given here. A pair of members is compared in the methods that have both. The methods disagree on it if two put it in opposite orders, each by more than any stated margin, and it's otherwise too close to tell if one is within that margin. Signs are counted likewise. A percentage is null where the mean size is within the margin. Agreement between methods doesn't show that they're right.", "quantities": [{"quantity": "the mean energy of 1/2 Cl₂(g) → Cl(surface), in eV", "methods_and_checks": ["r²SCAN+rVV10, on the lowest structures that a search on learned potentials and DFT's relaxations found. A mean or a change counts from the starting surface. RPBE and rev-vdW-DF2 are single points on the r²SCAN+rVV10 structures and lattice, and of those only rev-vdW-DF2 has dispersion. The cell keeps the untreated lattice, so a modified layer can be strained. Energies have no zero-point, thermal or spin–orbit terms, and none is a barrier. Against measurements, r²SCAN+rVV10 overbound atoms on metals by a mean 12% of their bonds (28% for halogens), where RPBE erred by 5%, and its shifts of levels were off by 38%. Both missed our marks."], "members": [{"member": "1.1 per nm², or 1/12 for each (1×1) cell of the unreconstructed face", "note": "The added atoms lie on the surface, and break none of its back bonds.", "r²SCAN+rVV10": -3.73, "RPBE": -2.9, "rev-vdW-DF2": -3.36}, {"member": "3.3 per nm², or 1/4 for each (1×1) cell of the unreconstructed face", "note": "The added atoms lie on the surface, and break none of its back bonds.", "r²SCAN+rVV10": -3.8, "RPBE": -2.97, "rev-vdW-DF2": -3.42}, {"member": "4.3 per nm², or 1/3 for each (1×1) cell of the unreconstructed face", "note": "The added atoms lie on the surface, and break none of its back bonds.", "r²SCAN+rVV10": -3.72, "RPBE": -2.88, "rev-vdW-DF2": -3.35}, {"member": "6.5 per nm², or 1/2 for each (1×1) cell of the unreconstructed face", "note": "The added atoms lie on the surface, and break none of its back bonds.", "r²SCAN+rVV10": -3.64, "RPBE": -2.8, "rev-vdW-DF2": -3.28}, {"member": "9.8 per nm², or 3/4 for each (1×1) cell of the unreconstructed face", "note": "The added atoms lie on the surface, and break none of its back bonds.", "r²SCAN+rVV10": -3.4, "RPBE": -2.51, "rev-vdW-DF2": -3.05}, {"member": "13.0 per nm², or 1 for each (1×1) cell of the unreconstructed face", "note": "The added atoms lie on the surface, and break none of its back bonds.", "r²SCAN+rVV10": -2.93, "RPBE": -1.99, "rev-vdW-DF2": -2.61}, {"member": "19.6 per nm², or 3/2 for each (1×1) cell of the unreconstructed face", "note": "Back bonds broken in the cell: 12. Added atoms that lie beneath a neighbour: 4. Atoms other than H, N, O, S and halogens that lie over 1.2 Å from the starting places that they best match: 2 Ta (up to 6.8 Å; 2 lifted by over 1.5 Å, and at most 6.1). New bonds among the surface's own atoms: 1 Ta–Ta. Its own record lists a doubt.", "r²SCAN+rVV10": -2.57, "RPBE": -1.93, "rev-vdW-DF2": -2.32}], "agreement": {"margin": 0.03, "all methods": {"on_each_member's_sign": {"agree": 7, "disagree": 0}, "on_each_pair's_order": {"agree": 20, "disagree": 0, "too_close_to_tell": 1}}, "RPBE against r²SCAN+rVV10": {"on_each_member's_sign": {"agree": 7, "disagree": 0}, "on_each_pair's_order": {"agree": 20, "disagree": 0, "too_close_to_tell": 1}, "mean_difference": 0.83, "mean_absolute_difference_as_percent_of_the_mean_size": 24.4, "mean_absolute_difference_in_changes_between_members_as_percent_of_their_mean_size": 18.4}, "rev-vdW-DF2 against r²SCAN+rVV10": {"on_each_member's_sign": {"agree": 7, "disagree": 0}, "on_each_pair's_order": {"agree": 20, "disagree": 0, "too_close_to_tell": 1}, "mean_difference": 0.343, "mean_absolute_difference_as_percent_of_the_mean_size": 10.1, "mean_absolute_difference_in_changes_between_members_as_percent_of_their_mean_size": 9.1}}}, {"quantity": "the change of the work function, in eV", "methods_and_checks": [{"for": ["1.1 per nm², or 1/12 for each (1×1) cell of the unreconstructed face", "3.3 per nm², or 1/4 for each (1×1) cell of the unreconstructed face", "4.3 per nm², or 1/3 for each (1×1) cell of the unreconstructed face", "6.5 per nm², or 1/2 for each (1×1) cell of the unreconstructed face", "9.8 per nm², or 3/4 for each (1×1) cell of the unreconstructed face", "13.0 per nm², or 1 for each (1×1) cell of the unreconstructed face"], "about": "r²SCAN+rVV10, on the lowest structures that a search on learned potentials and DFT's relaxations found. A mean or a change counts from the starting surface. RPBE and rev-vdW-DF2 are single points on the r²SCAN+rVV10 structures and lattice, and of those only rev-vdW-DF2 has dispersion. The cell keeps the untreated lattice, so a modified layer can be strained. Energies have no zero-point, thermal or spin–orbit terms, and none is a barrier. Against measurements, r²SCAN+rVV10 overbound atoms on metals by a mean 12% of their bonds (28% for halogens), where RPBE erred by 5%, and its shifts of levels were off by 38%. Both missed our marks."}, {"for": ["19.6 per nm², or 3/2 for each (1×1) cell of the unreconstructed face"], "about": "r²SCAN+rVV10, on the lowest structures that a search on learned potentials and DFT's relaxations found. A mean or a change counts from the starting surface. RPBE and rev-vdW-DF2 are single points on the r²SCAN+rVV10 structures and lattice, and of those only rev-vdW-DF2 has dispersion. The cell keeps the untreated lattice, so a modified layer can be strained. Energies have no zero-point, thermal or spin–orbit terms, and none is a barrier. Against measurements, r²SCAN+rVV10 overbound atoms on metals by a mean 12% of their bonds (28% for halogens), where RPBE erred by 5%, and its shifts of levels were off by 38%. Both missed our marks. A rebuilt layer's shift of levels depends on the structure that its search ended in, which all the methods share. In 76 such layers a second search moved it by a mean 22% (0.24 eV) in r²SCAN+rVV10, and by up to 2 eV, with a change of sign. It moved 78 plain overlayers' shifts by a mean 4%, and seven of those by 0.05 to 0.5 eV."}], "members": [{"member": "1.1 per nm², or 1/12 for each (1×1) cell of the unreconstructed face", "r²SCAN+rVV10": -0.17, "RPBE": -0.15, "rev-vdW-DF2": -0.15}, {"member": "3.3 per nm², or 1/4 for each (1×1) cell of the unreconstructed face", "r²SCAN+rVV10": -0.5, "RPBE": -0.44, "rev-vdW-DF2": -0.42}, {"member": "4.3 per nm², or 1/3 for each (1×1) cell of the unreconstructed face", "r²SCAN+rVV10": -0.62, "RPBE": -0.54, "rev-vdW-DF2": -0.52}, {"member": "6.5 per nm², or 1/2 for each (1×1) cell of the unreconstructed face", "r²SCAN+rVV10": -0.83, "RPBE": -0.72, "rev-vdW-DF2": -0.69}, {"member": "9.8 per nm², or 3/4 for each (1×1) cell of the unreconstructed face", "r²SCAN+rVV10": -0.94, "RPBE": -0.83, "rev-vdW-DF2": -0.79}, {"member": "13.0 per nm², or 1 for each (1×1) cell of the unreconstructed face", "r²SCAN+rVV10": -1.0, "RPBE": -0.96, "rev-vdW-DF2": -0.9}, {"member": "19.6 per nm², or 3/2 for each (1×1) cell of the unreconstructed face", "note": "Its own record lists a doubt.", "r²SCAN+rVV10": 0.61, "RPBE": 0.69, "rev-vdW-DF2": 0.64}], "agreement": {"margin": 0.03, "all methods": {"on_each_member's_sign": {"agree": 7, "disagree": 0}, "on_each_pair's_order": {"agree": 21, "disagree": 0}}, "RPBE against r²SCAN+rVV10": {"on_each_member's_sign": {"agree": 7, "disagree": 0}, "on_each_pair's_order": {"agree": 21, "disagree": 0}, "mean_difference": 0.0714, "mean_absolute_difference_as_percent_of_the_mean_size": 10.7, "mean_absolute_difference_in_changes_between_members_as_percent_of_their_mean_size": 6.4}, "rev-vdW-DF2 against r²SCAN+rVV10": {"on_each_member's_sign": {"agree": 7, "disagree": 0}, "on_each_pair's_order": {"agree": 21, "disagree": 0}, "mean_difference": 0.0886, "mean_absolute_difference_as_percent_of_the_mean_size": 13.3, "mean_absolute_difference_in_changes_between_members_as_percent_of_their_mean_size": 9.4}}}, {"quantity": "the energy to take off Ta(g), in eV", "methods_and_checks": ["r²SCAN+rVV10. Each value is one local removal from the lowest structure that a search found, with ligands from within 5 Å. What stays behind was only relaxed, so a value is an upper bound, and can jump by several eV between members with the atom that was within reach and how well its hole heals. All the methods share those structures, so their agreement doesn't make such a jump a trend in etching. None has been checked against a measurement. RPBE and rev-vdW-DF2 are single points on the r²SCAN+rVV10 structures and lattice, and of those only rev-vdW-DF2 has dispersion. The cell keeps the untreated lattice, so a modified layer can be strained. Energies have no zero-point, thermal or spin–orbit terms, and none is a barrier."], "members": [{"member": "1.1 per nm², or 1/12 for each (1×1) cell of the unreconstructed face", "note": "Bonds cut: 6 Ta–Ta and 1 Ta–Cl. Its own record lists a doubt.", "r²SCAN+rVV10": 9.62, "RPBE": 8.55, "rev-vdW-DF2": 9.47}, {"member": "3.3 per nm², or 1/4 for each (1×1) cell of the unreconstructed face", "note": "Bonds cut: 6 Ta–Ta and 1 Ta–Cl.", "r²SCAN+rVV10": 10.09, "RPBE": 8.9, "rev-vdW-DF2": 9.83}, {"member": "4.3 per nm², or 1/3 for each (1×1) cell of the unreconstructed face", "note": "Bonds cut: 6 Ta–Ta and 1 Ta–Cl.", "r²SCAN+rVV10": 9.54, "RPBE": 8.38, "rev-vdW-DF2": 9.35}, {"member": "6.5 per nm², or 1/2 for each (1×1) cell of the unreconstructed face", "note": "Bonds cut: 6 Ta–Ta and 1 Ta–Cl.", "r²SCAN+rVV10": 9.42, "RPBE": 8.28, "rev-vdW-DF2": 9.27}, {"member": "9.8 per nm², or 3/4 for each (1×1) cell of the unreconstructed face", "note": "Bonds cut: 6 Ta–Ta and 2 Ta–Cl.", "r²SCAN+rVV10": 9.05, "RPBE": 7.89, "rev-vdW-DF2": 8.93}, {"member": "13.0 per nm², or 1 for each (1×1) cell of the unreconstructed face", "note": "Bonds cut: 6 Ta–Ta and 3 Ta–Cl.", "r²SCAN+rVV10": 10.41, "RPBE": 8.98, "rev-vdW-DF2": 10.11}], "agreement": {"margin": 0.03, "all methods": {"on_each_member's_sign": {"agree": 6, "disagree": 0}, "on_each_pair's_order": {"agree": 15, "disagree": 0}}, "RPBE against r²SCAN+rVV10": {"on_each_member's_sign": {"agree": 6, "disagree": 0}, "on_each_pair's_order": {"agree": 15, "disagree": 0}, "mean_difference": -1.19, "mean_absolute_difference_as_percent_of_the_mean_size": 12.3, "mean_absolute_difference_in_changes_between_members_as_percent_of_their_mean_size": 21.9}, "rev-vdW-DF2 against r²SCAN+rVV10": {"on_each_member's_sign": {"agree": 6, "disagree": 0}, "on_each_pair's_order": {"agree": 15, "disagree": 0}, "mean_difference": -0.195, "mean_absolute_difference_as_percent_of_the_mean_size": 2.0, "mean_absolute_difference_in_changes_between_members_as_percent_of_their_mean_size": 14.3}}}, {"quantity": "the energy to take off TaCl₃(g), in eV", "methods_and_checks": ["r²SCAN+rVV10. Each value is one local removal from the lowest structure that a search found, with ligands from within 5 Å. What stays behind was only relaxed, so a value is an upper bound, and can jump by several eV between members with the atom that was within reach and how well its hole heals. All the methods share those structures, so their agreement doesn't make such a jump a trend in etching. None has been checked against a measurement. RPBE and rev-vdW-DF2 are single points on the r²SCAN+rVV10 structures and lattice, and of those only rev-vdW-DF2 has dispersion. The cell keeps the untreated lattice, so a modified layer can be strained. Energies have no zero-point, thermal or spin–orbit terms, and none is a barrier."], "members": [{"member": "3.3 per nm², or 1/4 for each (1×1) cell of the unreconstructed face", "note": "Bonds cut: 6 Ta–Ta and 8 Ta–Cl. It had 1 of its 3 ligands, and took 2 from other atoms.", "r²SCAN+rVV10": 9.98, "RPBE": 7.37, "rev-vdW-DF2": 9.24}, {"member": "4.3 per nm², or 1/3 for each (1×1) cell of the unreconstructed face", "note": "Bonds cut: 6 Ta–Ta and 9 Ta–Cl. It had 1 of its 3 ligands, and took 2 from other atoms. With the rest in its lowest known form it would be 9.47 eV in r²SCAN+rVV10, by a run with a doubt.", "r²SCAN+rVV10": 9.82, "RPBE": 7.14, "rev-vdW-DF2": 9.12}, {"member": "6.5 per nm², or 1/2 for each (1×1) cell of the unreconstructed face", "note": "Bonds cut: 6 Ta–Ta and 9 Ta–Cl. It had none of its 3 ligands, and took 3 from other atoms.", "r²SCAN+rVV10": 9.23, "RPBE": 6.42, "rev-vdW-DF2": 8.55}, {"member": "9.8 per nm², or 3/4 for each (1×1) cell of the unreconstructed face", "note": "Bonds cut: 6 Ta–Ta and 7 Ta–Cl. It had 2 of its 3 ligands, and took 1 from other atoms. With the rest in its lowest known form it would be 6.86 eV in r²SCAN+rVV10.", "r²SCAN+rVV10": 7.38, "RPBE": 4.32, "rev-vdW-DF2": 6.86}, {"member": "13.0 per nm², or 1 for each (1×1) cell of the unreconstructed face", "note": "Bonds cut: 10 Ta–Cl and 6 Ta–Ta. It had 3 of its 3 ligands, but by the net change it left 2 of those behind, and took 2 from other atoms. With the rest in its lowest known form it would be 2.31 eV in r²SCAN+rVV10.", "r²SCAN+rVV10": 2.74, "RPBE": -0.89, "rev-vdW-DF2": 2.38}], "agreement": {"margin": 0.03, "all methods": {"on_each_member's_sign": {"agree": 4, "disagree": 1}, "on_each_pair's_order": {"agree": 10, "disagree": 0}}, "RPBE against r²SCAN+rVV10": {"on_each_member's_sign": {"agree": 4, "disagree": 1}, "on_each_pair's_order": {"agree": 10, "disagree": 0}, "mean_difference": -2.96, "mean_absolute_difference_as_percent_of_the_mean_size": 37.8, "mean_absolute_difference_in_changes_between_members_as_percent_of_their_mean_size": 14.3}, "rev-vdW-DF2 against r²SCAN+rVV10": {"on_each_member's_sign": {"agree": 5, "disagree": 0}, "on_each_pair's_order": {"agree": 10, "disagree": 0}, "mean_difference": -0.6, "mean_absolute_difference_as_percent_of_the_mean_size": 7.7, "mean_absolute_difference_in_changes_between_members_as_percent_of_their_mean_size": 5.6}}}, {"quantity": "the energy to take off TaCl₅(g), in eV", "methods_and_checks": ["r²SCAN+rVV10. Each value is one local removal from the lowest structure that a search found, with ligands from within 5 Å. What stays behind was only relaxed, so a value is an upper bound, and can jump by several eV between members with the atom that was within reach and how well its hole heals. All the methods share those structures, so their agreement doesn't make such a jump a trend in etching. None has been checked against a measurement. RPBE and rev-vdW-DF2 are single points on the r²SCAN+rVV10 structures and lattice, and of those only rev-vdW-DF2 has dispersion. The cell keeps the untreated lattice, so a modified layer can be strained. Energies have no zero-point, thermal or spin–orbit terms, and none is a barrier."], "members": [{"member": "6.5 per nm², or 1/2 for each (1×1) cell of the unreconstructed face", "note": "Bonds cut: 6 Ta–Ta and 15 Ta–Cl. It had none of its 5 ligands, and took 5 from other atoms. With the rest in its lowest known form it would be 10.45 eV in r²SCAN+rVV10, by a run with a doubt.", "r²SCAN+rVV10": 10.8, "RPBE": 7.05, "rev-vdW-DF2": 9.56}, {"member": "9.8 per nm², or 3/4 for each (1×1) cell of the unreconstructed face", "note": "Bonds cut: 6 Ta–Ta and 13 Ta–Cl. It had 2 of its 5 ligands, and took 3 from other atoms. With the rest in its lowest known form it would be 7.96 eV in r²SCAN+rVV10.", "r²SCAN+rVV10": 8.7, "RPBE": 4.49, "rev-vdW-DF2": 7.6}, {"member": "13.0 per nm², or 1 for each (1×1) cell of the unreconstructed face", "note": "Bonds cut: 14 Ta–Cl and 6 Ta–Ta. It had 3 of its 5 ligands, but by the net change it left 1 of those behind, and took 3 from other atoms.", "r²SCAN+rVV10": 2.83, "RPBE": -2.2, "rev-vdW-DF2": 2.0}, {"member": "19.6 per nm², or 3/2 for each (1×1) cell of the unreconstructed face", "note": "Bonds cut: 3 Ta–Cl and 1 Ta–Ta. It had 5 of its 5 ligands already. Its own record lists a doubt.", "r²SCAN+rVV10": 1.97, "RPBE": 0.53, "rev-vdW-DF2": 1.76}], "agreement": {"margin": 0.03, "all methods": {"on_each_member's_sign": {"agree": 3, "disagree": 1}, "on_each_pair's_order": {"agree": 5, "disagree": 1}}, "RPBE against r²SCAN+rVV10": {"on_each_member's_sign": {"agree": 3, "disagree": 1}, "on_each_pair's_order": {"agree": 5, "disagree": 1}, "mean_difference": -3.61, "mean_absolute_difference_as_percent_of_the_mean_size": 59.4, "mean_absolute_difference_in_changes_between_members_as_percent_of_their_mean_size": 34.7}, "rev-vdW-DF2 against r²SCAN+rVV10": {"on_each_member's_sign": {"agree": 4, "disagree": 0}, "on_each_pair's_order": {"agree": 6, "disagree": 0}, "mean_difference": -0.845, "mean_absolute_difference_as_percent_of_the_mean_size": 13.9, "mean_absolute_difference_in_changes_between_members_as_percent_of_their_mean_size": 10.4}}}]}